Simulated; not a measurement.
{"formula": "Ru", "space_group": "P6_3/mmc", "property": "the elastic constants, and the bulk, shear and Young's moduli", "method": {"name": "small strains, starting from the crystal as relaxed in rVV10", "program": "VASP 6.6.1", "run_in": "rVV10", "as_run": ["VASP strained the relaxed crystal, in rVV10."], "in_general": "The cell is strained slightly along each independent direction, its atoms are relaxed, and the elastic constants are read from the stresses, in the ground state's own method and magnetic order. The moduli are Hill's means for a dense polycrystal at 0 K. They say how a perfect crystal gives at first, and nothing of when it yields or breaks. Our DFT code, VASP or ABINIT gives the forces and stresses, and our own scripts fit the constants to them. Outside our DFT code they also relax the atoms, and they correct VASP's stress for its cutoff."}, "notes": ["VASP strained the relaxed crystal, in rVV10."], "values": {"bulk_modulus_in_GPa": 296, "shear_modulus_in_GPa": 186, "Young's_modulus_in_GPa": 461}, "structure": {"cell": {"a": 2.746, "c": 4.333}, "sites": [["Ru", "2c", "1/3", "2/3", 0.25]], "relaxed_in": "rVV10", "starting_structure": "a measured one from the Crystallography Open Database"}, "notes_on_the_results": {"notes": ["Elastic constants in GPa (atoms relaxed under strains of about 2%, x along a and y in the plane of a and b): C₁₁ = 539, C₁₂ = 173, C₁₃ = 160, C₃₃ = 608, C₄₄ = 175.", "A polycrystal, by Hill's mean: bulk modulus 296 GPa, shear modulus 186 GPa, Young's modulus 461 GPa, Poisson's ratio 0.24."]}, "run_times": {"this_calculation": ["The learned potential PET-OMat, finite-difference Hessian to precondition DFT's relaxation, 4 runs (2 atoms): 1 to 11 s each on 4 vCPUs (AMD EPYC), summing to 24 s.", "VASP, rVV10 relaxation in a fixed cell for the elastic constants, 4 runs (2 atoms, 17,100 k-points): from 55 s (1 step) to 15 min (3 steps) on 16 vCPUs, summing to 31 min.", "Together these used 8.2 vCPU-hours."]}}